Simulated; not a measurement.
{"formula": "Y3Mg3Cu2Ag", "space_group": "P-62m", "property": "relaxed structure and formation energy", "method": {"name": "r²SCAN", "program": "dft", "known_error": "On alloys and other crystals with few anions or none in our tests, it missed measured formation enthalpies by 0.05 eV per atom and volumes by 1.5% on average. Its competing phases and elements may have used any of our builds. Put on one zero, their energies agreed within 0.13 meV per atom in nine of ten, but about one magnetic run in fifty ended in another state."}, "notes": ["A learned potential took the relaxation's first steps, and DFT finished it. No distortion of lower symmetry was looked for, except any that an order of spins or orbitals brings, so the crystal may be unstable against one.", "The hull is built from a list of measured and predicted phases of these elements, in the same method. Most of those were relaxed by a learned potential and then loosely by DFT, which in a few left the potential's cell as it was.", "In our tests the cohesive energies of 22 transition metals missed by 0.4 eV per atom on average, and a compound carries its elements' errors in proportion.", "The states at the Fermi level are averaged over about 0.1 eV.", "The formation energy is relative to hcp Y (ferromagnetic in r²SCAN, unlike the real metal; the moments lower that metal by about 40 meV per Y atom), hcp Mg, fcc Cu and fcc Ag.", "Our list of phases has no other structure of this formula, so none was compared."], "values": {"formation_energy_eV_per_atom": -0.222, "energy_above_hull_meV_per_atom": 9, "cohesive_energy_eV_per_atom": 3.35, "band_gap_eV": 0.0, "states_at_fermi_level_per_eV_per_atom": 0.81, "unenhanced_sommerfeld_coefficient_mJ_per_K2_per_mol_of_atoms": 1.92, "density_g_per_cm3": 4.8, "volume_Å3_per_atom": 22.07, "magnetic_order": "none", "dimensions_of_bonding": 3, "is_polar": false, "nearest_neighbours_Å": {"Mg–Ag": 2.76, "Mg–Cu": 2.87, "Y–Cu": 3.04}, "neighbours": {"Y": "4 Cu at 3.04 Å, 1 Ag at 3.14 Å and 6 Mg (2 at 3.22 and 4 at 3.41 Å)", "Mg": "2 Ag at 2.76 Å, 2 Cu at 2.87 Å, 6 Y (2 at 3.22 and 4 at 3.41 Å) and 2 Mg at 3.23 Å", "Cu": "3 Mg at 2.87 Å and 6 Y at 3.04 Å", "Ag": "6 Mg at 2.76 Å and 3 Y at 3.14 Å"}, "shortest_distances_of_other_pairs_Å": {"Y–Y": 3.9}, "lowest_mixture_of_other_formulas": [{"formula": "Y2MgCu2", "space_group": "P4/mbm", "share_of_atoms": 0.423, "formation_energy_eV_per_atom": -0.232, "structure_is_from": "the Materials Project"}, {"formula": "YMgAg", "space_group": "P-62m", "share_of_atoms": 0.333, "formation_energy_eV_per_atom": -0.284, "structure_is_from": "the Materials Project"}, {"formula": "Y5Mg13Cu5", "space_group": "Cmcm", "share_of_atoms": 0.243, "formation_energy_eV_per_atom": -0.157, "structure_is_from": "the Materials Project"}], "energy_above_that_mixture_meV_per_atom": 9}, "structure": {"cell": {"a": 7.503, "c": 4.074}, "sites": [["Y", "3f", 0.4183, 0, 0], ["Mg", "3g", 0.7512, 0, 0.5], ["Cu", "2d", "1/3", "2/3", 0.5], ["Ag", "1a", 0, 0, 0]], "relaxed_in": "r²SCAN", "before_relaxation": {"source": "a calculated one from the Open Quantum Materials Database", "space_group": "P-62m", "cell": {"a": 7.483, "c": 4.074}, "sites": [["Y", "3f", 0.4191, 0, 0], ["Mg", "3g", 0.7502, 0, 0.5], ["Cu", "2d", "1/3", "2/3", 0.5], ["Ag", "1a", 0, 0, 0]]}}, "notes_on_the_results": {"notes": ["No lower state came from starting with parallel or opposed spins."]}, "run_times": {"relaxation_and_ground_state": ["The learned potential PET-MAD, first guess at the structure, which DFT may not use (9 atoms): 13 s on 4 vCPUs (Intel Xeon).", "r²SCAN single point, 10 runs (9 atoms): from 11 s (250 k-points, light settings) to 45 s (225 k-points, spin-polarised, light settings) on 4 vCPUs (AMD EPYC), summing to 3.8 min.", "r²SCAN single point, 4 runs (18 atoms, spin-polarised, light settings): from 12 s (5×5×5 k-mesh) to 47 s (180 k-points) on 16 vCPUs (AMD EPYC), summing to 2.0 min.", "r²SCAN relaxation (9 atoms, 250 k-points, 6 steps): 32 s on 4 vCPUs (AMD EPYC).", "r²SCAN single point with band energies (9 atoms, 270 k-points, bands at 120 k-points): 11 s on 16 vCPUs (AMD EPYC).", "Together these used 53 vCPU-minutes."]}}